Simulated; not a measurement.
{"formula": "FeI2", "space_group": "C2/m", "property": "a calculation that gave no result", "of": "the formation energy and the cohesive energy", "method": {"name": "the RPA on formation and cohesion, starting from the crystal as relaxed in r²SCAN+U+rVV10 (U = 2.5 eV on Fe)", "program": "Our DFT code for the ground state", "in_general": "Exact exchange plus correlation in the random-phase approximation (RPA), on r²SCAN's orbitals, for the relaxed crystal, its elements and most free atoms, without vibrations. It takes metals and magnets. In our tests it missed 41 measured formation enthalpies by 0.05 eV per atom on average, and r²SCAN by 0.07. Twelve light insulators' cohesive energies were 0.1 to 0.4 eV per atom below the measurements in Goldzak et al. (2022). VASP gives the exchange and correlation energies. In a second check, our DFT code repeats them for the crystal and most elements, but no free atom. Our own scripts combine and extrapolate runs with several cutoffs, k-meshes, boxes and frozen cores."}, "notes": ["Its times may leave out other runs that it had begun."], "structure": {"cell": {"a": 7.097, "b": 4.024, "c": 6.782, "beta": 90.2}, "sites": [["Fe", "2a", 0, 0, 0], ["I", "4i", 0.3333, 0, 0.7599]], "relaxed_in": "r²SCAN+U+rVV10 (U = 2.5 eV on Fe)", "starting_structure": "a calculated one from the Materials Project"}, "notes_on_the_results": {"notes": ["On the k-mesh that its cell needs, one of the RPA's runs could outlast the 20 hours on 32 vCPUs that a run is given here."]}}